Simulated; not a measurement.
{"fragment": "SiCl", "formula": "SiCl", "face": "CoSi₂(111)", "about": "Part of a network of reactions for the thermal atomic layer deposition of CoSi2 on itself. The slab was cut from the crystal at rev-vdW-DF2's lattice (a = 5.349 Å), and is 10.7 Å thick, with its lowest 50% of atoms held and Si outermost. In rev-vdW-DF2 it had the lowest surface energy of 18 endings of 9 low-index faces that aren't polar, each in its smallest cell, at chemical potentials midway between those of the film's equilibria with its two neighbouring solids. In rev-vdW-DF2's tests of this slab with Cl, CO and an adatom, a finer k-mesh than the energies' moved an energy of adsorption by up to 0.02 eV (1.6%), a wider cell (where the site was the same) by 0.01 eV (1.2%), and more held layers by 0.09 eV (7.5%), where the percentages are of those energies' mean size.", "method": "Plane-wave PAW DFT. rev-vdW-DF2 made the structures and vibrations, from starts that learned potentials proposed, and r²SCAN+rVV10, optB88-vdW and RPBE are single points on those structures. optB88-vdW is close kin to rev-vdW-DF2, so their agreement shows little, and RPBE has no dispersion, so it binds large fragments too weakly. A star marks what is adsorbed. Each fragment is alone in its cell on a clean face, where a film that grows is crowded and rough. Energies are electronic, with no zero-point energy unless they say so. The slab is Co36Si72, with its lowest 54 atoms held, in a cell of 1.12 nm² by 27.5 Å, with a dipole correction. Its k-mesh is 2×2 shifted for structures and 3×3 shifted for energies, which are extrapolated from a Gaussian smearing of 0.2 eV. Each energy had a search for lower electronic states. rev-vdW-DF2's also tested for a magnet, and the other methods have spin only where it found one. Free molecules and solids were relaxed in rev-vdW-DF2 too, in cells and meshes of their own, and each method has one cutoff for them and the slab. Atoms count as bonded within 1.22 times the sum of their covalent radii plus 0.1 Å, and hollows of different stacking aren't told apart. Wavenumbers are with the slab held still, so by the reduced mass the stretch of a bond to one of its atoms is too low, by up to about half where that atom is much the lighter.", "search": "The learned potential PET-MAD relaxed 40 starts, which were made by docking it at random sites. It then tried 16 changes to the lowest. Another learned potential relaxed 48 more starts. DFT relaxed 3 of the proposed structures.", "known_errors": ["Against 9 binding energies of H, O and small molecules on Ru, Rh and Ir, derived from measurements, the mean absolute error was 0.33 eV (29% of the mean size) in rev-vdW-DF2, 0.49 (43%) in r²SCAN+rVV10, 0.33 (29%) in optB88-vdW and 0.29 (25%) in RPBE. In rev-vdW-DF2, all of them were too strong. RPBE's error is mostly that of NH₃ and two alkanes, which it binds too weakly or not at all. In rev-vdW-DF2, 7 differences between them of over 0.2 eV (0.61 on average) were 25% off, and 100% had the right sign. So rev-vdW-DF2 missed our pass mark (0.2 eV and 25%, with differences under 50% off and 85% right in sign). Trends between faces are barely tested. No measured case had a halogen, a precursor or a large ligand, or was on Mo or a compound.", "A random 75 early fragments were searched again, about three times as hard and from another seed. In rev-vdW-DF2 that found a state over 0.1 eV lower (3% of a mean formation energy) in 6 of them, by at most 0.8 eV. The larger ones among them had had about 50 to 65 starts on PET-MAD, where later ones have 112."], "first_starts_that_became_something_else_on_PET-MAD": {"Cl* + Si*": 6}, "formation_energy_eV": {"reaction": "SiH4(g) + HCl(g) → SiCl* + 2.5 H2(g)", "rev-vdW-DF2": -1.47, "r²SCAN+rVV10": -1.78, "optB88-vdW": -1.28, "RPBE": -1.19, "range": "0.59 eV, 41% of their mean size (0.50 eV without RPBE)", "signs": "agree"}, "in_rev-vdW-DF2": {"bonded": "Si to 3 Co and 4 Si", "bonds_to_the_slab_Å": {"Si1–Si(s)": [2.47, 2.47, 2.47, 2.5], "Si1–Co(s)": [2.5, 2.5, 2.5]}, "own_bonds_Å": {"Si1–Cl2": 2.08}, "bader_charge_e": 0.12, "bader_charges_e": {"Si1": 0.85, "Cl2": -0.72}, "work_function_eV": {"clean": 5.15, "with_it": 5.21}, "d_band_centre_of_the_bonded_atoms_when_clean_eV": -1.26, "largest_move_of_a_slab_atom_Å": 0.2, "wavenumbers_cm-1": "76 76 176 233 234 519", "poses_and_their_eV_above_it_on_the_structures_mesh": [["Si to 3 Co and 4 Si", 0.0], ["Si to 1 Co and 2 Si", 0.44]], "structure_Å": "Si1 0.00 0.00 0.86; Cl2 0.00 0.00 2.95; Si(s) 0.00 0.00 -1.64; Co(s) -1.79 -1.03 -0.55; Co(s) 0.00 2.07 -0.55; Co(s) 1.78 -1.03 -0.55; Si(s) -2.02 1.17 0.05; Si(s) -0.01 -2.33 0.06; Si(s) 2.02 1.17 0.06"}, "run_times": ["a search for a fragment's poses with the learned potential PET-MAD (110 atoms): 160 s on 16 vCPUs (AMD EPYC).", "relaxations with a learned potential, and not DFT (110 atoms): 4 s on one shared H100.", "rev-vdW-DF2 relaxation of a slab, 4 runs (108 to 110 atoms): 32 to 117 s each on 16 vCPUs (AMD EPYC).", "rev-vdW-DF2 single point on a slab, with a search for lower electronic states, 3 runs (108 to 110 atoms): 19 to 465 s each on 16 vCPUs (AMD EPYC).", "r²SCAN+rVV10 single point on a slab, with a search for lower electronic states, 2 runs (108 to 110 atoms): 115 to 255 s each on 16 vCPUs (AMD EPYC).", "optB88-vdW single point on a slab, with a search for lower electronic states, 2 runs (108 to 110 atoms): 45 to 78 s each on 16 vCPUs (AMD EPYC).", "RPBE single point on a slab, with a search for lower electronic states, 2 runs (108 to 110 atoms): 34 to 70 s each on 16 vCPUs (AMD EPYC).", "rev-vdW-DF2 force constants of an adsorbate by finite differences in the DFT code (110 atoms): 223 s on 16 vCPUs (AMD EPYC)."]}